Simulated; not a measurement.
{"formula": "LaYS2F2", "space_group": "P4mm", "property": "effective masses", "method": {"name": "r²SCAN without spin–orbit coupling or phonons, as the bare bands' conductivity masses, averaged over each edge's carriers at 300 K", "program": "The DFT code and BoltzTraP2 26.3.1", "known_error": "In our tests against HSE06 with spin–orbit coupling, r²SCAN's mean masses were 8% off for the electrons of 12 semiconductors and 13% off for the holes of nine, which were mostly too light."}, "notes": ["A carrier's mass is the harmonic mean over directions.", "The distance to the next band is the least at one k-point, among the states within 0.1 eV of the edge.", "Spin–orbit coupling splits a degenerate valence top, and can make the holes' density-of-states mass lighter.", "The remaining notes are on the crystal's structure and ground state.", "The gap in r²SCAN is typically 20 to 30% too narrow, by our tests."], "values": {"electron_mass_mₑ": 0.46, "electron_masses_by_direction_mₑ": {"in the ab plane": 0.36, "along c": 1.1}, "electron_density_of_states_mass_mₑ": 0.51, "effective_density_of_conduction_states_at_300_K_per_cm3": 9.1e+18, "conduction_bottom_at": "Γ", "distance_to_the_next_conduction_band_eV": 1.41, "hole_mass_mₑ": 1.4, "hole_masses_by_direction_mₑ": {"in the ab plane": 1.2, "along c": 1.7}, "hole_density_of_states_mass_mₑ": 3.3, "effective_density_of_valence_states_at_300_K_per_cm3": 1.5e+20, "valence_top_at": "Γ", "distance_to_the_next_valence_band_eV": 0.0}, "structure": {"cell": {"a": 3.919, "c": 6.918}, "sites": [["La", "1a", 0, 0, 0], ["Y", "1b", 0.5, 0.5, 0.4581], ["S", "1a", 0, 0, 0.5713], ["S", "1b", 0.5, 0.5, 0.8659], ["F", "2c", 0.5, 0, 0.2359]], "relaxed_in": "r²SCAN", "starting_structure": "a calculated one from the Open Quantum Materials Database"}, "ground_state": {"method": "r²SCAN", "program": "dft", "energy_above_hull_meV_per_atom": 32, "magnetic_order": "none"}, "notes_on_the_results": {"notes": ["Two bands meet at the valence top."]}, "run_times": {"this_property": ["r²SCAN single point with band energies, 7 runs (6 atoms, 96 k-points): from 6 s (bands at 1 k-point) to 17 s (bands at 320 k-points) on 4 vCPUs (AMD EPYC), summing to 85 s.", "BoltzTraP2, band interpolation and Boltzmann transport (6 atoms, 4 bands, 677 irreducible k-points): 30 s on 4 vCPUs (AMD EPYC).", "Together these used 7.7 vCPU-minutes."]}}